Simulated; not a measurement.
{"formula": "Ba8Ag2Ga", "space_group": "Cm", "property": "plasma frequency and Fermi velocity", "method": {"name": "r²SCAN", "program": "The DFT code and BoltzTraP2 26.3.1", "known_error": "In our tests on 28 metals, its plasma frequencies missed the measured ones by 13% in the median and were mostly too high, most of all in the magnets Fe and FeSn, at 1.7 and 2.6 times the measured."}, "notes": ["BoltzTraP2 interpolated the bands from 953 irreducible k-points. The sums over the Fermi surface are at 300 K, without spin–orbit coupling. The plasma frequency is Drude's, unscreened. All electrons are taken to have one mean free path λ, which isn't calculated. Correlations that make electrons heavier are left out.", "These are the figures of the magnetic order that is given, and can change much with that order.", "The remaining notes are on the crystal's structure and ground state.", "r²SCAN can give a metal moments that are too large, or that the real one lacks, and can choose the wrong order."], "caution": "The crystal's structure or ground state is in some doubt; see the notes after the results.", "values": {"plasma_frequency_eV": 1.08, "rms_fermi_velocity_1e5_m_per_s": 1.59, "resistivity_times_mean_free_path_1e-16_ohm_m2": 71.7, "lowest_plasma_frequency_eV": 0.95, "highest_plasma_frequency_eV": 1.22, "resistivity_times_mean_free_path_along_best_axis_1e-16_ohm_m2": 59.4, "resistivity_times_mean_free_path_along_worst_axis_1e-16_ohm_m2": 91.3, "spin_polarisation_of_current_percent": 35}, "structure": {"cell": {"a": 10.157, "b": 14.428, "c": 7.857, "beta": 107.6}, "sites": [["Ba", "2a", 0, 0, 0], ["Ba", "2a", 0.2899, 0, 0.6013], ["Ba", "4b", 0.1361, 0.3074, 0.777], ["Ba", "4b", 0.3514, 0.3664, 0.3987], ["Ba", "4b", 0.4332, 0.1408, 0.1514], ["Ag", "4b", 0.1515, 0.179, 0.3069], ["Ga", "2a", 0.6612, 0, 0.0396]], "relaxed_in": "r²SCAN", "starting_structure": "a calculated one from the Alexandria database"}, "ground_state": {"method": "r²SCAN", "program": "dft", "energy_above_hull_meV_per_atom": 67, "magnetic_order": "ferromagnetic", "kind_of_order_is_decided_in_this_method": false}, "notes_on_the_results": {"notes": ["The plasma frequency is 1.22 eV at 8° from c, 1.06 along b and 0.95 at 8° from the normal to the bc plane, with a root mean square of 1.08.", "The resistivity times λ is 59.4 × 10⁻¹⁶ Ω m² at 5° from c, 71.2 along b and 91.3 at 5° from the normal to the bc plane, with a harmonic mean of 71.7.", "The mean plasma frequency is 0.89 eV for the majority spin and 0.62 eV for the minority spin, which add in squares. In these sums the two spins have 0.54 and 0.34 states per eV and atom, with root-mean-square velocities of 1.67 and 1.46 × 10⁵ m/s. With one relaxation time, the current's spin polarisation is 35%, in favour of the majority spin.", "The remaining notes are on the crystal's structure and ground state.", "The magnetic order is undecided, since no order with opposed spins was tried."]}, "run_times": {"this_property": ["r²SCAN single point with band energies, 7 runs (11 atoms, 160 k-points, spin-polarised): from 4.4 min (bands at 320 k-points) to 11 min (bands at 953 k-points) on 16 vCPUs (Intel Xeon), summing to 54 min.", "BoltzTraP2, band interpolation and Boltzmann transport, 4 runs (11 atoms, 16 bands): from 4 s (48 irreducible k-points) to 10 s (953 irreducible k-points) on 4 vCPUs (AMD EPYC), summing to 23 s.", "Together these used 15 vCPU-hours."]}}